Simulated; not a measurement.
{"formula": "PbO2", "space_group": "Pnma", "property": "Seebeck coefficient against doping and temperature", "of": {"carriers": "electrons"}, "method": {"name": "Boltzmann equation at a constant relaxation time, on r²SCAN's bands with spin–orbit coupling", "program": "The DFT code and BoltzTraP2 26.3.1", "known_error": "In our tests on six undoped semimetals at 300 K, it had the wrong sign in four, and missed the measured coefficients by 9 to 177 μV/K. In later tests with the DFT code on ScAs and WSi₂, whose bands overlap by over 1 eV, it had the right signs, and missed their small coefficients by up to 7 μV/K. Our only test on a doped crystal whose bands overlap by over 0.1 eV in r²SCAN was Cu₃SbSe₄, which is really a semiconductor, and there it missed measured coefficients by up to 340 μV/K. Our checks add no k-points between the lines that a note describes, so a value can occasionally be off by several times what they show, above all where many bands cross near an edge, as in a supercell."}, "notes": ["Each mass is that of one parabolic band with as many electrons and the same conductivity or Seebeck coefficient. Those are of the electrons alone, and count the undoped crystal's own among them.", "The values without an axis are for grains of all orientations side by side.", "While one sign of carrier conducts, the coefficient depends on how the relaxation time changes with energy, and not on its length. The second set of values has scattering in proportion to the density of states, which in doped crystals missed measurements by more, nearly always falling short, and sometimes had the wrong sign. Among undoped semimetals it had the measured sign in CoSi, NbP, NbAs, TaAs and ScAs, but on r²SCAN's bands not in Fe₂VAl.", "Doping only moves the Fermi level in the static crystal's bands, which is crude at 10²¹ per cm³. Phonon drag and polarons are left out, and whether the crystal can be so doped or so heated isn't calculated."], "caution": "Some of these results are doubtful; see the notes after them.", "values": {"net_doping_per_cm3": [1e+18, 1e+19, 1e+20, 1e+21], "seebeck_coefficient_microvolt_per_K": {"300 K": [-37, -42, -24, null], "600 K": [-52, -54, -47, null], "900 K": [-59, -60, -61, null]}, "seebeck_coefficient_with_scattering_by_density_of_states_microvolt_per_K": {"300 K": [-37, -30, -6, null], "600 K": [-32, -30, -13, null], "900 K": [-30, -29, -20, null]}, "seebeck_coefficient_by_axis_microvolt_per_K": {"a": {"300 K": [null, null, -22, null], "600 K": [-42, -44, -43, null], "900 K": [-50, -51, -55, null]}, "b": {"300 K": [-34, -42, -26, null], "600 K": [-53, -55, -51, null], "900 K": [-62, -63, -64, null]}, "c": {"300 K": [-48, -49, -24, null], "600 K": [-61, -61, -48, null], "900 K": [-65, -65, -62, null]}}, "conductivity_over_relaxation_time_1e18_per_ohm_m_s": {"300 K": [3.2, 3.5, 12, null], "600 K": [6.4, 6.7, 12, null], "900 K": [10, 11, 14, null]}, "conductivity_over_relaxation_time_by_axis_1e18_per_ohm_m_s": {"a": {"300 K": [3.6, 3.9, 12, null], "600 K": [6.6, 6.8, 12, null], "900 K": [10, 10, 13, null]}, "b": {"300 K": [2.7, 3.0, 12, null], "600 K": [5.9, 6.2, 12, null], "900 K": [10, 10, 14, null]}, "c": {"300 K": [3.2, 3.6, 13, null], "600 K": [6.7, 7.0, 13, null], "900 K": [11, 11, 15, null]}}, "undoped_seebeck_coefficient_microvolt_per_K": {"300 K": -36, "600 K": -52, "900 K": -59}, "undoped_seebeck_coefficient_with_scattering_by_density_of_states_microvolt_per_K": {"300 K": -38, "600 K": -32, "900 K": -30}, "undoped_seebeck_coefficient_by_axis_microvolt_per_K": {"a": {"300 K": null, "600 K": -42, "900 K": -50}, "b": {"300 K": -33, "600 K": -52, "900 K": -62}, "c": {"300 K": -48, "600 K": -61, "900 K": -65}}, "undoped_conductivity_over_relaxation_time_1e18_per_ohm_m_s": {"300 K": 3.2, "600 K": 6.4, "900 K": 10}, "undoped_conductivity_over_relaxation_time_by_axis_1e18_per_ohm_m_s": {"a": {"300 K": 3.6, "600 K": 6.6, "900 K": 10}, "b": {"300 K": 2.7, "600 K": 5.9, "900 K": 10}, "c": {"300 K": 3.2, "600 K": 6.7, "900 K": 11}}, "undoped_carriers_of_each_sign_per_cm3": {"300 K": 1.7e+19, "600 K": 4.2e+19, "900 K": 8e+19}, "fermi_level_above_the_conduction_band_bottom_eV": {"300 K": [0.18, 0.2, 0.47, null], "600 K": [0.29, 0.3, 0.46, null], "900 K": [0.39, 0.4, 0.49, null]}, "conductivity_mass_in_electron_masses": {"300 K": [0.16, 0.16, 0.23, null], "600 K": [0.19, 0.19, 0.23, null], "900 K": [0.22, 0.23, 0.24, null]}, "seebeck_mass_in_electron_masses": {"300 K": [0.13, 0.13, 0.17, null], "600 K": [0.15, 0.15, 0.17, null], "900 K": [0.17, 0.17, 0.18, null]}, "highest_power_factor_over_relaxation_time_1e10_W_per_m_K2_s": {"300 K": 0.86, "600 K": null, "900 K": 5.4}, "doping_at_that_power_factor_per_cm3": {"300 K": 3e+19, "600 K": null, "900 K": 2e+20}, "seebeck_coefficient_at_that_power_factor_microvolt_per_K": {"300 K": -41, "600 K": null, "900 K": -55}, "overlap_of_these_bands_eV": 0.11}, "structure": {"cell": {"a": 8.089, "b": 3.512, "c": 5.632}, "sites": [["Pb", "4c", 0.1642, 0.25, 0.1501], ["O", "4c", 0.3641, 0.25, 0.8819], ["O", "4c", 0.39, 0.25, 0.3957]], "relaxed_in": "r²SCAN", "starting_structure": "a calculated one from the Materials Project"}, "ground_state": {"method": "r²SCAN", "program": "dft", "energy_above_hull_meV_per_atom": 65, "magnetic_order": "none"}, "notes_on_the_results": {"notes": ["The undoped crystal's own electrons and holes change the coefficient by 10 μV/K or more up to 10¹⁹ per cm³ at 300 K, up to 10¹⁹ at 600 K and up to 10²⁰ at 900 K, and the second set's often at heavier doping and lower temperature too. Those values hang on the overlap, and on giving electrons and holes the same relaxation time. r²SCAN can close a real gap.", "The bands have an overlap of 0.11 eV, against an overlap of 0.12 eV without spin–orbit coupling. A narrow gap or an overlap can change much with the method, and these results with it.", "Within 0.3 eV of their bottom, the conduction bands have minima at Γ (one valley).", "The sums count the calculated bands' states within 1.2 eV of the band edges, with BoltzTraP2's limit on the Fermi function's argument (fd._FD_XMAX) set to 60. For the second set, our script finds the mean squared velocity at each energy in bins of 0.005 meV, on up to eight randomly shifted k-meshes.", "BoltzTraP2 interpolated the bands from 1,032 k-points that symmetry leaves distinct, and misses further points near the edges by about 1 meV. The crystal's lattice planes lie up to 8.1 Å apart, so each k-point near a band edge was put on a line of 12 across the zone, at right angles to those planes. As a check, the sums were repeated with lines of half as many, and with a Fourier series that is smoother from one line to the next, and on a coarser mesh of the interpolated bands, each time with other random shifts. That changes the given tables of Seebeck coefficients and conductivities by 5% or less, with a coefficient's size taken as at least 86 μV/K and at most 500. Any that it changes by over 5%, or doesn't give, is null, as is an axis's coefficient wherever its conductivity is. So is any mass or power factor that rests on one, or itself changes by over 10%, or whose best doping isn't settled.", "If the real crystal has a gap, even HSE06 may leave it too narrow or closed, since the structure was relaxed without one, which can move the bonds that set it.", "The undoped values hang on the overlap, and the coefficient above all on the assumption that electrons and holes have the same relaxation time.", "A Seebeck coefficient is also null where the Fermi level would lie over 0.5 eV beyond the overlap, which wasn't calculated.", "The highest power factor is sought among the dopings of 10¹⁷ to 10²¹ per cm³ that give the coefficient the carriers' own sign, and leave the Fermi level within 0.5 eV of the overlap. At 300 and 900 K its coefficient is under 100 μV/K in size, so the carriers' own conduction of heat would leave a poor thermoelectric.", "The remaining notes are on the crystal's structure and ground state.", "The crystal lies 65 meV per atom above another structure of this formula, a measured one (COD 9014175) in space group P4_2/mnm.", "The ground state's bands, in r²SCAN, touch or overlap only slightly, and that functional can close a real gap."]}, "run_times": {"this_property": ["r²SCAN+SOC single point with band energies, 7 runs (12 atoms, 336 k-points): from 18 s (bands at 54 k-points) to 2.7 min (bands at 236 k-points) on 16 vCPUs, summing to 6.5 min.", "BoltzTraP2, band interpolation and Boltzmann transport, 4 runs (12 atoms, 13 bands): from 25 s to 78 s (both of those: 1,032 irreducible k-points) on 4 vCPUs (Intel Xeon), summing to 3.2 min.", "BoltzTraP2, band interpolation and search for valleys (12 atoms, 13 bands, 332 irreducible k-points): 13 s on 4 vCPUs (AMD EPYC).", "Together these used 2.0 vCPU-hours."]}}